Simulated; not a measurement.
{"formula": "ZnS", "space_group": "F-43m", "property": "relaxed structure and ground state", "method": {"name": "PBE+D3", "program": "dft", "in_general": "The crystal is relaxed with density functional theory in a plane-wave PAW code, using PBE+D3, with spin. That is PBE, a GGA functional, with the D3(BJ) correction for dispersion forces. DFT starts from a learned potential's guess (PET-MAD or PET-OMat) where that lies near the starting structure, and from the starting structure too where the guess goes far. A few collinear magnetic orders are tried wherever a moment survives, and the relaxation keeps the starting symmetry unless such an order lowers it. All this is at 0 K, for perfectly ordered crystals, without zero-point energy, spin–orbit coupling or a Hubbard U."}, "values": {"volume_Å3_per_atom": 19.42, "density_g_per_cm3": 4.17, "formation_energy_eV_per_atom": -0.823, "band_gap_eV": 2.18, "least_direct_gap_eV": 2.18, "magnetic_order": "none"}, "structure": {"cell": {"a": 5.376}, "sites": [["Zn", "4a", 0, 0, 0], ["S", "4c", 0.25, 0.25, 0.25]], "relaxed_in": "PBE+D3", "starting_structure": "a measured one from the Crystallography Open Database", "before_relaxation": {"space_group": "F-43m", "cell": {"a": 5.409}, "sites": [["Zn", "4a", 0, 0, 0], ["S", "4c", 0.25, 0.25, 0.25]]}}, "measured": ["Measured at an unlisted temperature: a = 5.409 Å (Skinner, American Mineralogist 46, 1399, 1961; COD 9000107). The relaxed volume is 1.8% smaller."], "notes_on_the_results": {"notes": ["Relaxed ZnS: space group F-43m, 2 atoms in the primitive cell, 19.42 Å³ per atom, 4.17 g/cm³", "Neighbours: Zn has 4 S at 2.33 Å [ZnS₄ tetrahedron]. S has 4 Zn at 2.33 Å. The shortest Zn–Zn distance is 3.80 Å.", "Formation energy: −0.823 eV per atom, from hcp Zn (space group P6_3/mmc) and orthorhombic S₈ (space group Fddd).", "Magnetism: no moments survive from a start with parallel spins.", "Band gap (PBE+D3): 2.18 eV, direct, at Γ."]}, "run_times": {"this_calculation": ["PBE+D3 single point, 2 runs (2 atoms): 3 s (1,024 k-points) and 4 s (6×6×6 k-mesh, spin-polarised) on 4 vCPUs (Intel Xeon).", "PBE+D3 relaxation (2 atoms, 6×6×6 k-mesh, 4 steps): 4 s on 4 vCPUs (Intel Xeon).", "PBE+D3 single point with band energies, 2 runs (2 atoms, 6×6×6 k-mesh): 1 s (bands at 2 k-points) and 3 s (bands at 68 k-points) on 4 vCPUs.", "s-dftd3, D3 dispersion energies at several volumes (2 atoms): 1 s on 4 vCPUs (AMD EPYC).", "Together these used 64 vCPU-seconds."]}}